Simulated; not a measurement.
{"formula": "Eu2SeBr2", "space_group": "P-3m1", "property": "band gap", "method": {"name": "HSE06, without phonons or spin–orbit coupling", "program": "our DFT code", "known_error": "In our tests on three rock-salt chalcogenides of divalent europium, HSE06's gap was 1 to 1.5 eV narrower than the measured one, and we have no test on its other compounds."}, "notes": ["The least direct gap is taken within one spin.", "With divalent europium this gap depends on the code: VASP's is usually about 0.3 eV narrower than our DFT code's.", "HSE06 with spin–orbit coupling isn't set up here for magnets.", "The remaining notes are on the crystal's structure and ground state.", "r²SCAN can make the volume of a compound of divalent Eu 5% too small.", "r²SCAN puts europium's filled 4f states too high, so the real gap may be much wider than r²SCAN's.", "r²SCAN+rVV10 can choose the wrong magnetic order, or give one to a crystal that really has none."], "caution": "The crystal's structure or ground state is in some doubt; see the notes after the results.", "values": {"band_gap_eV": 1.89, "gap_type": "indirect", "valence_top_at": "Γ", "conduction_bottom_at": "M", "least_direct_gap_eV": 2.07, "least_direct_gap_at": "M", "band_gap_with_spin_orbit_eV": null}, "structure": {"cell": {"a": 4.375, "c": 9.696}, "sites": [["Eu", "2d", "1/3", "2/3", 0.1802], ["Se", "1a", 0, 0, 0], ["Br", "2d", "1/3", "2/3", 0.6536]], "relaxed_in": "r²SCAN+rVV10", "starting_structure": "a calculated one, made by putting other elements into a structure from the Materials Project or the Crystallography Open Database and relaxing it with the learned potential PET-OMat"}, "ground_state": {"method": "r²SCAN+rVV10", "program": "our DFT code", "energy_above_hull_meV_per_atom": 44, "band_gap_eV": 0.23, "magnetic_order": "ferromagnetic", "kind_of_order_is_decided_in_this_method": false}, "notes_on_the_results": {"notes": ["Both edges belong to the majority spin.", "The remaining notes are on the crystal's structure and ground state.", "The crystal's relaxation moved far from the starting structure.", "The magnetic order is undecided, since the lowest states are too close to rank with confidence.", "The gap depends on the order: in r²SCAN+rVV10 and on the same k-points, another state, with opposed spins and no net moment, has a gap that is 0.07 eV wider."]}, "run_times": {"this_property": ["Our DFT code, HSE06 single point with band energies (5 atoms, 75 k-points, bands at 6 k-points, spin-polarised): 44 s on 16 vCPUs (Intel Xeon)."]}}